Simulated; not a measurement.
{"formula": "Cu2SnS3", "space_group": "Cc", "property": "the optical frequencies, with the atoms that move in each", "method": {"name": "lattice dynamics at Γ, starting from the crystal as relaxed in BEEF-vdW", "program": "VASP 6.6.1", "run_in": "BEEF-vdW", "as_run": ["VASP calculated the vibrations at Γ from displacements in BEEF-vdW, for the relaxed crystal."], "in_general": "The harmonic frequencies at the zone centre of the primitive cell are calculated in the ground state's own method and magnetic order, for a metal or an insulator. They leave out the longitudinal shift, anharmonicity and the rest of the zone, so they can't show that a crystal is stable. Against 15 or more crystals' measurements, r²SCAN's and HSE06's highest frequency was typically 2 or 3% off, more if soft. Our DFT code gives the force constants, or VASP the forces on displaced atoms, from which our own scripts take them. The scripts impose the crystal's symmetry and the acoustic sum rule, and find the modes."}, "notes": ["VASP calculated the vibrations at Γ from displacements in BEEF-vdW, for the relaxed crystal."], "values": {"lowest_optical_vibration_at_Γ_in_cm⁻¹": 53, "highest_vibration_at_Γ_without_the_longitudinal_shift_in_cm⁻¹": 327}, "structure": {"cell": {"a": 6.767, "b": 11.73, "c": 6.793, "beta": 109.69}, "sites": [["Cu", "4a", 0, 0.0815, 0], ["Cu", "4a", 0.0144, 0.2458, 0.5], ["Sn", "4a", 0.0228, 0.4081, 0.0169], ["S", "4a", 0.3749, 0.0903, 0.1188], ["S", "4a", 0.3801, 0.2594, 0.6355], ["S", "4a", 0.4065, 0.4156, 0.1352]], "relaxed_in": "BEEF-vdW", "starting_structure": "a measured one from the Crystallography Open Database"}, "notes_on_the_results": {"notes": ["Optical vibrations at Γ in cm⁻¹, each with the element that has the largest share of its kinetic energy: 53 (61% Cu), 55 (61% Cu), 60 (80% Cu), 67 (63% Cu), 71 (57% Cu), 72 (72% Cu), 77 (64% Cu), 79 (73% Cu), 86 (55% Cu), 87 (58% Cu), 109 (61% Cu), 116 (46% Cu), 129 (81% Cu), 130 (82% Cu), 133 (67% Cu), 191 (86% S), 191 (84% S), 205 (74% S), 218 (78% S), 223 (81% S), 240 (83% S), 245 (89% S), 248 (97% S), 249 (95% S), 253 (91% S), 256 (92% S), 266 (88% S), 270 (85% S), 277 (98% S), 303 (86% S), 306 (87% S), 323 (80% S), 327 (81% S).", "Each element's frequency in cm⁻¹, if one of its atoms moved in every primitive cell, all in step, with the other atoms held, as a root mean square over sites and directions: Cu 108, Sn 152 and S 241. The root mean square of all the frequencies at Γ, with the three acoustic ones as zero, is 192 cm⁻¹."]}, "run_times": {"this_calculation": ["VASP, BEEF-vdW forces in one displaced cell for Γ phonons, 36 runs (12 atoms, 360 k-points): 7.7 to 18 min each on 16 vCPUs, summing to 6.3 h."]}}